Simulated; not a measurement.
{"material": "amorphous Ga₁₇Sb₁₅Te₆₂Se₆", "nominal_atomic_percent": {"Ga": 17.0, "Sb": 15.0, "Se": 6.0, "Te": 62.0}, "how_its_cells_were_made": "A learned potential (a NEP) cooled 6 melts of about 100 atoms (starting temperature 1200 K) at 0.7 K/ps, under 0.3 GPa, and another, PET-MAD, annealed them. VASP, in r²SCAN+rVV10 without spin, then relaxed each glass's atoms and volume at 0 K. The melts were cooled under a load, which was chosen to bring six trial glasses near their measured densities. So fast a quench leaves more disorder than a real glass has, and the composition may really crystallise or unmix.", "cell": "Number 3 of 6. One cell's values scatter about the glass's.", "atoms_in_the_cell": {"Ga": 17, "Sb": 15, "Se": 6, "Te": 62}, "structure": {"method": "A learned potential's quench, last relaxed in r²SCAN+rVV10 by our DFT code.", "cubic_cell_side_angstrom": 15.038, "positions_angstrom": {"Ga": [[4.41, 10.91, 6.85], [6.76, 9.44, 14.41], [1.33, 9.78, 8.95], [2.77, 0.05, 3.8], [12.33, 7.11, 12.39], [14.5, 7.57, 3.79], [10.04, 8.68, 0.36], [8.63, 8.08, 11.95], [3.29, 8.47, 0.33], [0.3, 14.59, 13.41], [0.54, 13.2, 5.75], [7.51, 8.57, 8.18], [5.51, 5.83, 13.86], [2.25, 11.51, 12.29], [9.9, 5.39, 9.83], [4.13, 6.44, 8.13], [6.26, 9.93, 2.19]], "Sb": [[11.15, 5.43, 5.43], [3.95, 1.07, 9.99], [1.15, 6.9, 12.22], [11.91, 12.08, 2.08], [10.23, 13.87, 12.9], [3.37, 1.95, 0.52], [8.66, 1.14, 9.66], [6.09, 14.26, 6.43], [8.67, 11.92, 9.42], [0.42, 5.54, 6.62], [11.85, 2.07, 7.09], [14.43, 9.35, 0.23], [7.44, 3.75, 2.05], [13.75, 2.47, 0.45], [12.71, 13.91, 8.73]], "Se": [[10.64, 7.59, 10.68], [9.04, 9.92, 13.49], [2.99, 9.99, 10.64], [1.33, 13.17, 3.52], [11.7, 7.07, 14.68], [4.85, 8.16, 13.46]], "Te": [[13.23, 7.52, 6.08], [5.07, 2.25, 12.35], [1.77, 10.83, 6.59], [7.62, 1.78, 14.9], [9.23, 1.03, 4.09], [8.66, 7.12, 4.8], [11.0, 12.72, 5.1], [1.81, 6.58, 4.46], [5.5, 12.53, 8.63], [5.84, 11.64, 0.27], [1.43, 6.63, 0.09], [1.67, 2.22, 2.75], [13.79, 9.57, 9.36], [7.69, 7.68, 1.17], [0.43, 14.02, 9.47], [12.51, 11.34, 14.42], [11.89, 0.72, 11.62], [3.97, 13.49, 12.6], [3.84, 4.74, 12.11], [13.6, 14.74, 0.3], [8.17, 5.83, 13.47], [5.09, 0.01, 2.38], [6.19, 1.75, 8.3], [14.7, 10.0, 2.92], [5.16, 12.03, 4.58], [8.78, 3.82, 11.57], [11.78, 2.88, 13.39], [6.83, 9.33, 10.58], [9.29, 2.95, 6.17], [3.48, 0.27, 6.32], [11.39, 12.11, 10.67], [0.7, 1.49, 11.71], [13.17, 11.86, 6.61], [13.72, 5.43, 2.43], [1.04, 3.16, 13.96], [10.15, 0.78, 0.31], [6.06, 2.12, 3.95], [4.14, 8.58, 2.75], [3.43, 4.24, 6.77], [11.94, 0.3, 4.47], [1.66, 7.09, 8.86], [5.81, 5.53, 9.94], [8.01, 5.97, 8.1], [7.72, 10.85, 4.1], [7.69, 14.52, 11.71], [1.94, 10.7, 14.84], [9.44, 14.2, 7.76], [5.29, 8.4, 6.65], [4.94, 4.77, 1.16], [10.98, 5.72, 2.64], [9.47, 10.08, 7.44], [14.16, 9.07, 12.06], [10.59, 9.69, 2.73], [2.51, 14.22, 14.83], [13.98, 5.18, 11.83], [12.03, 4.62, 8.54], [13.31, 3.38, 4.94], [14.91, 12.52, 11.91], [15.03, 0.45, 6.83], [2.31, 3.18, 9.06], [6.63, 5.34, 4.68], [9.35, 13.39, 1.7]]}}, "density": {"method": "The volume that VASP's r²SCAN+rVV10 gave after the learned potential's quench.", "known_error": "It was about 4% under the measured density in 32 chalcogenide glasses and films.", "g_per_cm3": 5.57}, "thermal_conductivity": {"method": "Calculated by the harmonic theory of Allen and Feldman, in r²SCAN+rVV10 without spin, by our plane-wave PAW DFT code. That relaxed the cell's atoms again at its volume, to 0.003 eV/Å, and found its force constants by perturbation theory, at 420 eV and Γ. They were interpolated to 4×4×4 wavevectors. The long-ranged forces of the Born charges are left out in this cell, where the filled and empty levels at that k-point, which may be a defect's, lie within 0.5 eV, and the levels there are smeared by 0.05 eV. A mode's diffusivity sums its couplings to the others by the heat flux, and we gave that sum's delta function a Gaussian's standard deviation of 0.29 meV, which is four spacings of the lower half of the modes. The modes have Bose–Einstein statistics, and the structure is frozen at every temperature. Anharmonicity, the long free paths of sound waves, any electrons' heat and a film's interfaces are left out.", "known_error": "It usually reads low, and it failed its check on changes. For about 35 chalcogenide glasses and films at room temperature, it gave a median of about 0.75 of the measured value, and 0.6 to 1.15 for eight in ten. Most bulk selenides read about 0.7, as did Ge₂Sb₂Te₅, the best-measured film, while one laboratory's films and two Te-rich glasses mostly read high. It followed the changes among bulk Ge–Ga–Se glasses, but among like tellurides it did worse than assuming none. Other temperatures are unchecked, and many such glasses soften or crystallise below 600 K.", "at_300_k_w_per_m_k": 0.133, "along_x_y_and_z_at_300_k_w_per_m_k": [0.138, 0.127, 0.135], "by_temperature_w_per_m_k": {"100 K": 0.126, "150 K": 0.13, "200 K": 0.132, "250 K": 0.133, "300 K": 0.133, "400 K": 0.134, "500 K": 0.134, "600 K": 0.134}}, "run_times": ["r²SCAN+rVV10 relaxation, perturbation theory and Allen–Feldman sums in our DFT code (100 atoms): 4,643 s on 16 vCPUs (AMD EPYC)."]}